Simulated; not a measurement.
{"formula": "Mg4Ni5Sn6", "space_group": "R3m", "property": "electric field gradients and quadrupole couplings", "method": {"name": "r²SCAN", "program": "our DFT code", "known_error": "In our tests on 74 crystals, 83 quadrupole couplings of various elements lay typically 10% from the measured ones, and within 25% four times in five, though small ones can be far off."}, "notes": ["The gradients are for atoms at rest. Vzz is the tensor's principal value of largest size. A coupling is the size of eQVzz/h, for the isotope's tabulated quadrupole moment Q (Stone, IAEA, INDC(NDS)-0833, 2021). A site's number counts its element's sites in the structure's order.", "Spin–orbit coupling is left out, which can move the gradients at and beside Sn. In our tests it moved some heavy elements' by next to nothing, and Bi's in Bi₂Se₃ by over half.", "The remaining notes are on the crystal's structure and ground state.", "r²SCAN puts grey tin, the reference for Sn, about 0.1 eV per atom too far below white tin, the metal (against the real difference in Mehl et al., arXiv:2010.07168). So a metal's formation energy can be about 0.1 eV too high for each Sn atom, as our fit to measured intermetallics also finds, with a wide scatter. That changes its energy above the hull only where elemental Sn is a competing phase."], "caution": "Some of these results are doubtful; see the notes after them.", "values": {"sites": {"Mg1": {"Vzz_1e21_V_per_m2": -0.29, "asymmetry": 0.0, "Vzz_axis": "along c (towards a neighbouring Ni)", "isotope": "25Mg", "quadrupole_coupling_size_MHz": 1.39, "highest_NQR_line_MHz": 0.418}, "Mg2": {"Vzz_1e21_V_per_m2": 0.26, "asymmetry": 0.0, "Vzz_axis": "along c (towards a neighbouring Ni)", "isotope": "25Mg", "quadrupole_coupling_size_MHz": 1.24, "highest_NQR_line_MHz": 0.373}, "Mg3": {"Vzz_1e21_V_per_m2": 0.1, "asymmetry": 0.0, "Vzz_axis": "along c (towards a neighbouring Ni)", "isotope": "25Mg", "quadrupole_coupling_size_MHz": 0.494, "highest_NQR_line_MHz": 0.148}, "Mg4": {"Vzz_1e21_V_per_m2": -0.08, "asymmetry": 0.0, "Vzz_axis": "along c (towards a neighbouring Ni)", "isotope": "25Mg", "quadrupole_coupling_size_MHz": 0.395, "highest_NQR_line_MHz": 0.119}, "Ni1": {"Vzz_1e21_V_per_m2": -0.38, "asymmetry": 0.0, "isotope": "61Ni", "quadrupole_coupling_size_MHz": 1.5, "highest_NQR_line_MHz": 0.752}, "Ni2": {"Vzz_1e21_V_per_m2": -0.72, "asymmetry": 0.0, "isotope": "61Ni", "quadrupole_coupling_size_MHz": 2.81, "highest_NQR_line_MHz": 1.41}, "Ni3": {"Vzz_1e21_V_per_m2": null}, "Ni4": {"Vzz_1e21_V_per_m2": 1.2, "asymmetry": 0.0, "isotope": "61Ni", "quadrupole_coupling_size_MHz": 4.68, "highest_NQR_line_MHz": 2.34}, "Ni5": {"Vzz_1e21_V_per_m2": null}, "Sn1": {"Vzz_1e21_V_per_m2": -0.77, "asymmetry": 0.0}, "Sn2": {"Vzz_1e21_V_per_m2": 8.26, "asymmetry": 0.0}, "Sn3": {"Vzz_1e21_V_per_m2": 1.38, "asymmetry": 0.0}, "Sn4": {"Vzz_1e21_V_per_m2": 1.19, "asymmetry": 0.0}, "Sn5": {"Vzz_1e21_V_per_m2": 1.11, "asymmetry": 0.0}, "Sn6": {"Vzz_1e21_V_per_m2": -3.32, "asymmetry": 0.0}}}, "structure": {"cell": {"a": 4.3, "c": 52.85}, "sites": [["Mg", "3a", 0, 0, 0], ["Mg", "3a", 0, 0, 0.1973], ["Mg", "3a", 0, 0, 0.3984], ["Mg", "3a", 0, 0, 0.7981], ["Ni", "3a", 0, 0, 0.0489], ["Ni", "3a", 0, 0, 0.2498], ["Ni", "3a", 0, 0, 0.4481], ["Ni", "3a", 0, 0, 0.6479], ["Ni", "3a", 0, 0, 0.8477], ["Sn", "3a", 0, 0, 0.0985], ["Sn", "3a", 0, 0, 0.3015], ["Sn", "3a", 0, 0, 0.4977], ["Sn", "3a", 0, 0, 0.5987], ["Sn", "3a", 0, 0, 0.6987], ["Sn", "3a", 0, 0, 0.8963]], "relaxed_in": "r²SCAN", "starting_structure": "a guess, made by putting other elements into another crystal's structure, and relaxing or resizing it with learned potentials"}, "ground_state": {"method": "r²SCAN", "program": "our DFT code", "energy_above_hull_meV_per_atom": 5, "magnetic_order": "none"}, "notes_on_the_results": {"notes": ["In 10²¹ V/m², Vzz comes out as +0.17 (asymmetry 0.00) at Ni3 and +0.08 (asymmetry 0.00) at Ni5. That isn't given as a value, since it changes much with the k-points.", "At Mg4, a coarser mesh of k-points changes the gradient by 17%.", "The gradient at Ni1, Ni2 and Ni4 is less sure than the known error says. In our repeats of gradients over 0.3 × 10²¹ V/m² that passed our other checks, our DFT code's and VASP's sizes differed by over a quarter at 17 of 48 sites of Ni and 12 of 44 of Ir, against 4% of all others.", "At Ni1, Ni2, Ni4, Sn1, Sn2, Sn3, Sn4, Sn5 and Sn6, a coarser mesh of k-points may change the gradient by up to a quarter, or by 0.04 × 10²¹ V/m² where it is small."]}, "run_times": {"this_property": ["Our DFT code, r²SCAN single point with electric field gradients, 2 runs (15 atoms): 17 s (675 k-points) and 30 s (361 k-points) on 16 vCPUs (AMD EPYC)."]}}